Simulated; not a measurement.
{"series": "Permittivity and gap: perovskite CaMO₃, as a (001) film at −1% biaxial strain", "what_changes": "M", "about": "These values are gathered from the members' own records, and the series may have further members that aren't given here. A pair of members is compared in the methods that have both. The methods disagree on it if two put it in opposite orders, each by more than any stated margin, and it's otherwise too close to tell if one is within that margin. Signs are counted likewise. A percentage is null where the mean size is within the margin. Agreement between methods doesn't show that they're right.", "quantities": [{"quantity": "1000 over the static permittivity normal to the film", "methods_and_checks": [{"for": ["Hf", "Zr"], "about": "DFT in VASP at 0 K, in small ordered cells, from structures that the learned potential PET-MAD proposed. Each functional has its own relaxations. A ferroelectric cell's permittivity is that of one frozen domain. So a dopant or strain that makes it more polar can lower it here, and yet raise it at room temperature, by bringing the Curie point nearer. No such permittivity has a check against measurements. Of the checks against measurements that bear on such cells, r²SCAN+rVV10 passed 2 and missed 1, as the members' records say."}, {"for": ["Ti"], "about": "DFT in VASP at 0 K, in small ordered cells, from structures that the learned potential PET-MAD proposed. Each functional has its own relaxations. A ferroelectric cell's permittivity is that of one frozen domain. So a dopant or strain that makes it more polar can lower it here, and yet raise it at room temperature, by bringing the Curie point nearer. No such permittivity has a check against measurements. Of the checks against measurements that bear on such cells, r²SCAN+rVV10 passed 2 and missed 3, as the members' records say. Undoped CaTiO₃'s permittivity in r²SCAN+rVV10 is about 290 to 590 along its axes, against a measured 170 at room temperature (quoted by Železný and others)."}], "members": [{"member": "Hf", "r²SCAN+rVV10": 40.1, "PBEsol": 36.6, "LDA": 39.1}, {"member": "Ti", "note": "By formal charges, its ions' shifts give a polarisation in µC/cm² of 6.5 in r²SCAN+rVV10, 9.4 in PBEsol and 0 in the LDA. Its own record lists a doubt.", "r²SCAN+rVV10": 3.6, "PBEsol": 7.3, "LDA": 1.6}, {"member": "Zr", "r²SCAN+rVV10": 31.7, "PBEsol": 29.3, "LDA": 32.8}], "agreement": {"margin": 0.5, "all methods": {"on_each_member's_sign": {"agree": 3, "disagree": 0}, "on_each_pair's_order": {"agree": 3, "disagree": 0}}, "PBEsol against r²SCAN+rVV10": {"on_each_member's_sign": {"agree": 3, "disagree": 0}, "on_each_pair's_order": {"agree": 3, "disagree": 0}, "mean_difference": -0.733, "mean_absolute_difference_as_percent_of_the_mean_size": 12.7, "mean_absolute_difference_in_changes_between_members_as_percent_of_their_mean_size": 19.7}, "LDA against r²SCAN+rVV10": {"on_each_member's_sign": {"agree": 3, "disagree": 0}, "on_each_pair's_order": {"agree": 3, "disagree": 0}, "mean_difference": -0.633, "mean_absolute_difference_as_percent_of_the_mean_size": 5.4, "mean_absolute_difference_in_changes_between_members_as_percent_of_their_mean_size": 8.5}}}, {"quantity": "1000 over the mean static permittivity", "methods_and_checks": [{"for": ["Hf", "Zr"], "about": "DFT in VASP at 0 K, in small ordered cells, from structures that the learned potential PET-MAD proposed. Each functional has its own relaxations. A ferroelectric cell's permittivity is that of one frozen domain. So a dopant or strain that makes it more polar can lower it here, and yet raise it at room temperature, by bringing the Curie point nearer. No such permittivity has a check against measurements. Of the checks against measurements that bear on such cells, r²SCAN+rVV10 passed 2 and missed 1, as the members' records say."}, {"for": ["Ti"], "about": "DFT in VASP at 0 K, in small ordered cells, from structures that the learned potential PET-MAD proposed. Each functional has its own relaxations. A ferroelectric cell's permittivity is that of one frozen domain. So a dopant or strain that makes it more polar can lower it here, and yet raise it at room temperature, by bringing the Curie point nearer. No such permittivity has a check against measurements. Of the checks against measurements that bear on such cells, r²SCAN+rVV10 passed 2 and missed 3, as the members' records say. Undoped CaTiO₃'s permittivity in r²SCAN+rVV10 is about 290 to 590 along its axes, against a measured 170 at room temperature (quoted by Železný and others)."}], "members": [{"member": "Hf", "r²SCAN+rVV10": 39.0, "PBEsol": 35.1, "LDA": 37.0}, {"member": "Ti", "note": "By formal charges, its ions' shifts give a polarisation in µC/cm² of 6.5 in r²SCAN+rVV10, 9.4 in PBEsol and 0 in the LDA. Its own record lists a doubt.", "r²SCAN+rVV10": 5.7, "PBEsol": 7.4, "LDA": 3.7}, {"member": "Zr", "r²SCAN+rVV10": 29.9, "PBEsol": 27.2, "LDA": 29.7}], "agreement": {"margin": 0.5, "all methods": {"on_each_member's_sign": {"agree": 3, "disagree": 0}, "on_each_pair's_order": {"agree": 3, "disagree": 0}}, "PBEsol against r²SCAN+rVV10": {"on_each_member's_sign": {"agree": 3, "disagree": 0}, "on_each_pair's_order": {"agree": 3, "disagree": 0}, "mean_difference": -1.63, "mean_absolute_difference_as_percent_of_the_mean_size": 11.1, "mean_absolute_difference_in_changes_between_members_as_percent_of_their_mean_size": 16.8}, "LDA against r²SCAN+rVV10": {"on_each_member's_sign": {"agree": 3, "disagree": 0}, "on_each_pair's_order": {"agree": 3, "disagree": 0}, "mean_difference": -1.4, "mean_absolute_difference_as_percent_of_the_mean_size": 5.6, "mean_absolute_difference_in_changes_between_members_as_percent_of_their_mean_size": 5.4}}}, {"quantity": "the permittivity between fields of ±1 MV/cm normal to the film", "methods_and_checks": [{"for": ["Hf", "Zr"], "about": "DFT in VASP at 0 K, in small ordered cells, from structures that the learned potential PET-MAD proposed. Each functional has its own relaxations. For such cells it has no check against measurements."}, {"for": ["Ti"], "about": "DFT in VASP at 0 K, in small ordered cells, from structures that the learned potential PET-MAD proposed. Each functional has its own relaxations. Of the checks against measurements that bear on such cells, r²SCAN+rVV10 passed none and missed 1, as the members' records say."}], "members": [{"member": "Hf", "r²SCAN+rVV10": 24.8, "PBEsol": 27.4, "LDA": 25.6}, {"member": "Ti", "note": "The field switches it in r²SCAN+rVV10 and PBEsol. Its own record lists a doubt.", "r²SCAN+rVV10": 237.0, "PBEsol": 258.0, "LDA": 191.0}, {"member": "Zr", "r²SCAN+rVV10": 31.4, "PBEsol": 34.3, "LDA": 30.4}], "agreement": {"margin": 5.7, "all methods": {"on_each_member's_sign": {"agree": 3, "disagree": 0}, "on_each_pair's_order": {"agree": 2, "disagree": 0, "too_close_to_tell": 1}}, "PBEsol against r²SCAN+rVV10": {"on_each_member's_sign": {"agree": 3, "disagree": 0}, "on_each_pair's_order": {"agree": 3, "disagree": 0}, "mean_difference": 8.83, "mean_absolute_difference_as_percent_of_the_mean_size": 9.0, "mean_absolute_difference_in_changes_between_members_as_percent_of_their_mean_size": 8.7}, "LDA against r²SCAN+rVV10": {"on_each_member's_sign": {"agree": 3, "disagree": 0}, "on_each_pair's_order": {"agree": 2, "disagree": 0, "too_close_to_tell": 1}, "mean_difference": -15.4, "mean_absolute_difference_as_percent_of_the_mean_size": 16.3, "mean_absolute_difference_in_changes_between_members_as_percent_of_their_mean_size": 22.1}}}, {"quantity": "the gap, in eV", "methods_and_checks": ["DFT in VASP at 0 K, in small ordered cells, from structures that the learned potential PET-MAD proposed. Each functional has its own relaxations, but for the hybrids and any G₀W₀, which are on the r²SCAN+rVV10 structures. Of the checks against measurements that bear on such cells, HSE06 passed 1 and missed none, as the members' records say."], "members": [{"member": "Hf", "r²SCAN+rVV10": 5.05, "PBEsol": 4.44, "LDA": 4.41, "HSE06": 6.17, "dielectric-dependent hybrid": 6.69}, {"member": "Ti", "note": "Its own record lists a doubt.", "r²SCAN+rVV10": 2.91, "PBEsol": 2.53, "LDA": 2.43, "HSE06": 4.05, "dielectric-dependent hybrid": 3.96}, {"member": "Zr", "r²SCAN+rVV10": 4.58, "PBEsol": 4.01, "LDA": 4.03, "HSE06": 5.69, "dielectric-dependent hybrid": 6.09}], "agreement": {"margin": 0.02, "all methods": {"on_each_member's_sign": {"agree": 3, "disagree": 0}, "on_each_pair's_order": {"agree": 3, "disagree": 0}}, "PBEsol against r²SCAN+rVV10": {"on_each_member's_sign": {"agree": 3, "disagree": 0}, "on_each_pair's_order": {"agree": 3, "disagree": 0}, "mean_difference": -0.52, "mean_absolute_difference_as_percent_of_the_mean_size": 12.4, "mean_absolute_difference_in_changes_between_members_as_percent_of_their_mean_size": 10.7}, "LDA against r²SCAN+rVV10": {"on_each_member's_sign": {"agree": 3, "disagree": 0}, "on_each_pair's_order": {"agree": 3, "disagree": 0}, "mean_difference": -0.557, "mean_absolute_difference_as_percent_of_the_mean_size": 13.3, "mean_absolute_difference_in_changes_between_members_as_percent_of_their_mean_size": 7.5}, "HSE06 against r²SCAN+rVV10": {"on_each_member's_sign": {"agree": 3, "disagree": 0}, "on_each_pair's_order": {"agree": 3, "disagree": 0}, "mean_difference": 1.12, "mean_absolute_difference_as_percent_of_the_mean_size": 26.9, "mean_absolute_difference_in_changes_between_members_as_percent_of_their_mean_size": 1.4}, "dielectric-dependent hybrid against r²SCAN+rVV10": {"on_each_member's_sign": {"agree": 3, "disagree": 0}, "on_each_pair's_order": {"agree": 3, "disagree": 0}, "mean_difference": 1.4, "mean_absolute_difference_as_percent_of_the_mean_size": 33.5, "mean_absolute_difference_in_changes_between_members_as_percent_of_their_mean_size": 27.6}}}]}